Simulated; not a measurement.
{"formula": "Y2MgPd4Ga3", "space_group": "P-4m2", "property": "Bader charges", "method": {"name": "r²SCAN, with Bader's analysis of the density", "program": "our DFT code", "known_error": "In our tests on over 100 crystals, our DFT code's and VASP's mean charges of an element differed by 0.01 e in the median, and by about 0.3 e at most, in perchlorates, where our DFT code's match a calculation with all the electrons."}, "notes": ["Sites are numbered by element in the order of the structure's list, and are given only where an element's atoms differ by 0.05 e or more.", "A Bader charge is not an oxidation state: in a salt it's usually smaller, and in an alloy it also counts how the atoms share the space.", "Our own script averages the atoms' charges, and gives any maximum of the density on a bond between two like atoms of a non-metal or metalloid to those atoms.", "Electrons between the atoms, as in an electride, count as an atom's unless the density has a maximum there."], "structure": {"cell": {"a": 4.048, "c": 11.338}, "sites": [["Y", "2g", 0, 0.5, 0.2554], ["Mg", "1a", 0, 0, 0], ["Pd", "1c", 0.5, 0.5, 0.5], ["Pd", "1d", 0, 0, 0.5], ["Pd", "2g", 0, 0.5, 0.8506], ["Ga", "1b", 0.5, 0.5, 0], ["Ga", "2g", 0, 0.5, 0.6316]], "relaxed_in": "r²SCAN", "starting_structure": "a calculated one from the Alexandria database"}, "values": {"mean_charges_e": {"Y": 1.78, "Mg": 1.54, "Pd": -1.22, "Ga": -0.07}, "charges_of_unlike_sites_e": {"Pd1": -0.71, "Pd2": -0.72, "Pd3": -1.72, "Ga1": -0.27, "Ga2": 0.03}, "mean_basin_volumes_Å3": {"Y": 16.2, "Mg": 6.0, "Pd": 23.7, "Ga": 17.5}}, "ground_state": {"method": "r²SCAN", "program": "our DFT code", "energy_above_hull_meV_per_atom": 48, "magnetic_order": "none"}, "run_times": {"this_property": ["Our DFT code, r²SCAN single point with Bader charges (10 atoms, 432 k-points): 41 s on 4 vCPUs (AMD EPYC)."]}}